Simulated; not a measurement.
{"formula": "MgPdZnIn", "space_group": "Pmmm", "property": "plasma frequency and Fermi velocity", "method": {"name": "r²SCAN", "program": "The DFT code and BoltzTraP2 26.3.1", "known_error": "In our tests on 28 metals, its plasma frequencies missed the measured ones by 13% in the median and were mostly too high, most of all in the magnets Fe and FeSn, at 1.7 and 2.6 times the measured."}, "notes": ["BoltzTraP2 interpolated the bands from 468 irreducible k-points. The sums over the Fermi surface are at 300 K, without spin–orbit coupling. The plasma frequency is Drude's, unscreened. All electrons are taken to have one mean free path λ, which isn't calculated. Correlations that make electrons heavier are left out."], "values": {"plasma_frequency_eV": 7.65, "rms_fermi_velocity_1e5_m_per_s": 11.6, "resistivity_times_mean_free_path_1e-16_ohm_m2": 10.3, "lowest_plasma_frequency_eV": 7.01, "highest_plasma_frequency_eV": 8.26, "resistivity_times_mean_free_path_along_best_axis_1e-16_ohm_m2": 9.29, "resistivity_times_mean_free_path_along_worst_axis_1e-16_ohm_m2": 11.3}, "structure": {"cell": {"a": 3.701, "b": 4.269, "c": 4.334}, "sites": [["Mg", "1a", 0, 0, 0], ["Pd", "1f", 0.5, 0.5, 0], ["Zn", "1d", 0.5, 0, 0.5], ["In", "1g", 0, 0.5, 0.5]], "relaxed_in": "r²SCAN", "starting_structure": "a calculated one from the Alexandria database"}, "ground_state": {"method": "r²SCAN", "program": "dft", "energy_above_hull_meV_per_atom": 115, "magnetic_order": "none"}, "notes_on_the_results": {"notes": ["The plasma frequency is 8.26 eV along a, 7.63 along b and 7.01 along c, with a root mean square of 7.65. On their own k-mesh, these sums have 0.29 states per eV and atom at the Fermi level.", "The resistivity times λ is 9.29 × 10⁻¹⁶ Ω m² along a, 10.6 along b and 11.3 along c, with a harmonic mean of 10.3."]}, "run_times": {"this_property": ["r²SCAN single point with band energies, 3 runs (4 atoms, 672 k-points): from 11 s (bands at 180 k-points) to 18 s (bands at 320 k-points) on 4 vCPUs (Intel Xeon), summing to 43 s.", "BoltzTraP2, band interpolation and Boltzmann transport, 2 runs (4 atoms, 4 bands): 6 s (180 irreducible k-points) and 6 s (468 irreducible k-points) on 4 vCPUs (AMD EPYC).", "Together these used 3.7 vCPU-minutes."]}}